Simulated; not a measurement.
{"formula": "MnPt", "space_group": "P4/mmm", "property": "dilute substitutional solute", "of": {"solute": "Mg"}, "method": {"name": "r²SCAN supercell, relaxed in a fixed cell and corrected for its strain", "program": "dft", "known_error": "In pure non-magnetic metals, plain r²SCAN missed 22 measured heats of solution by 0.13 eV on average and up to 0.5, 32 changes of volume by 0.6 Å³ and up to 3.8, with transition metals' the worst, and 18 bindings with a vacancy by 0.07 eV and up to 0.2, and all three heats at saturation were 0.3 to 0.7 eV too high; no compound was checked; no magnet was checked in this functional."}, "notes": ["One atom of Mg took the place of one of Mn or Pt in an antiferromagnetic supercell of 48 atoms that repeats every 9.3 Å, and the atoms were relaxed in the fixed cell. Each of two unlike sites was calculated.", "No site between the atoms was calculated. Each relaxation kept its starting symmetry, so a lower form with less would have been missed. Zero-point motion and the entropy of vibrations are left out.", "The values leave out spin–orbit coupling.", "The remaining notes are on the crystal's structure and ground state.", "r²SCAN can give a metal moments that are too large, or that the real one lacks, and can choose the wrong order.", "r²SCAN's large moments on Mn made several metals' volumes over 5% too large in our tests."], "structure": {"cell": {"a": 2.834, "c": 3.659}, "sites": [["Mn", "1a", 0, 0, 0], ["Pt", "1d", 0.5, 0.5, 0.5]], "relaxed_in": "r²SCAN", "starting_structure": "a measured one from the Crystallography Open Database"}, "values": {"replaces": "Mn", "heat_of_solution_from_its_element_eV": -1.38, "chemical_potential_of_the_replaced_atom_for_that_heat_from_its_element_eV": -1.23, "heat_of_solution_at_saturation_eV": 0.16, "change_of_volume_Å3_per_solute_atom": 1.5}, "ground_state": {"method": "r²SCAN", "program": "dft", "energy_above_hull_meV_per_atom": 0, "magnetic_order": "antiferromagnetic"}, "notes_on_the_results": {"notes": ["Its heat of solution on Mn is −1.38 eV, counted from hcp Mg (space group P6_3/mmc), so dissolving it gives off heat. That is for the growth of the host that favours the solute most, with a chemical potential, counted from the element at 0 K, of −1.23 eV for Mn, in equilibrium with solid Mn₃Pt₅ (structure by analogy). It would be 0.53 eV on Pt, in the growth that favours each. At saturation the heat on Mn is 0.16 eV, with chemical potentials, counted from the elements at 0 K, of −0.50 eV for Mg and −0.20 eV for Mn, in equilibrium with solid MgPt (structure by analogy). The higher that is, the less dissolves.", "Relaxing moves the nearest atoms: 8 Pt by 0.01 Å outwards on average; 4 Mn by 0.03 Å outwards on average. By the cell's stress and the host's bulk modulus, each atom of Mg would swell the crystal by 1.5 Å³, or 10% of a mean atom's volume. The Mg has next to no moment."]}, "run_times": {"this_property": ["Choice of a supercell: 3 s on 16 vCPUs (Intel Xeon).", "r²SCAN single point, 3 runs (4 atoms, 2,592 k-points, spin-polarised): 36 to 39 s each on 4 vCPUs (AMD EPYC), summing to 1.9 min.", "r²SCAN single point, 2 runs (48 atoms, 216 k-points, spin-polarised): 4.8 to 5.7 min each on 16 vCPUs (AMD EPYC).", "r²SCAN relaxation in a fixed cell, 4 runs (48 atoms, 3×3×3 k-mesh, spin-polarised, 4 steps): 62 to 85 s each on 16 vCPUs (AMD EPYC), summing to 4.9 min.", "Together these used 4.2 vCPU-hours.", "Its runs, timed or not, include those on the perfect crystal, but not any shared ones behind its elements' energies and its competing phases."]}}